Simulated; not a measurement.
{"formula": "GdGaO3", "space_group": "Pnma", "property": "altermagnetism and spin splitting", "method": {"name": "r²SCAN", "program": "dft", "known_error": "Its classing of a given order agreed with a second analysis for all 137 antiferromagnets in our tests, so it is as sure as the calculated order and structure."}, "notes": ["The remaining notes are on the crystal's structure and ground state.", "The gap in r²SCAN is typically 20 to 30% too narrow, by our tests.", "r²SCAN can choose the wrong magnetic order, or give one to a crystal that really has none."], "caution": "The crystal's structure or ground state is in some doubt; see the notes after the results.", "structure": {"cell": {"a": 5.539, "b": 7.613, "c": 5.322}, "sites": [["Gd", "4c", 0.0604, 0.25, 0.4845], ["Ga", "4a", 0, 0, 0], ["O", "4c", 0.4715, 0.25, 0.5965], ["O", "8d", 0.2009, 0.5502, 0.7005]], "relaxed_in": "r²SCAN", "starting_structure": "a calculated one from the Materials Project"}, "values": {"is_altermagnet": false, "largest_spin_moment_within_a_sphere_μB": 6.86, "best_other_order_less_best_altermagnet_meV_per_magnetic_atom": -0.6}, "ground_state": {"method": "r²SCAN", "program": "dft", "energy_above_hull_meV_per_atom": 24, "magnetic_order": "antiferromagnetic"}, "notes_on_the_results": {"notes": ["In the calculated order, spins are opposed in all of the Gd–Gd pairs at 3.73 Å and in all at 3.87 Å. The real crystal's pattern can be another.", "It isn't an altermagnet, since an inversion takes one spin's atoms to the other's, which makes the two spins' bands the same at every k-point. Of the orders that were searched, the best altermagnet lies 0.6 meV per Gd higher. That compares the best order of each sort on the structure and k-points of the search's rougher runs, and so leaves out what each gains by relaxing.", "The remaining notes are on the crystal's structure and ground state.", "Learned potentials relaxed some other structures of this formula and put them higher, and DFT didn't calculate them, so one may still be lower."]}}